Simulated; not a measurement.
{"formula": "SrZr6O2F22", "space_group": "P6_3mc", "property": "point defect", "of": {"defect": "O vacancy", "site": ["O", "2b", "1/3", "2/3", 0.3535]}, "method": {"name": "HSE06 supercell at one k-point, with the atoms held where r²SCAN left them after a search in PBEsol, and corrected for its size", "program": "VASP 6.6.1, with our DFT code for the band gap and the permittivities, and pydefect 0.10.1 for the correction", "known_error": "Seven anion vacancies' levels were 0.5 eV from measured ones on average."}, "notes": ["The remaining notes are on the crystal's structure and ground state.", "The gap of a halide in r²SCAN is typically 25 to 35% too narrow, by our tests."], "caution": "Some of these results are doubtful; see the notes after them.", "values": {"host_band_gap_eV": 6.78, "stable_charges": [2, 0], "further_charges_may_be_stable": true, "transition_levels": [{"charges": "+2/0", "above_valence_band_eV": 5.83, "below_conduction_band_eV": 0.95}]}, "structure": {"cell": {"a": 7.51, "c": 15.03}, "sites": [["Sr", "2b", "1/3", "2/3", 0.0069], ["Zr", "6c", 0.1731, 0.8269, 0.3751], ["Zr", "6c", 0.1791, 0.8209, 0.652], ["O", "2b", "1/3", "2/3", 0.3535], ["O", "2b", "1/3", "2/3", 0.6772], ["F", "2a", 0, 0, 0.3074], ["F", "6c", 0.1135, 0.8865, 0.118], ["F", "6c", 0.1244, 0.8756, 0.9275], ["F", "6c", 0.1971, 0.8029, 0.5148], ["F", "6c", 0.4918, 0.5082, 0.1143], ["F", "6c", 0.493, 0.507, 0.9114], ["F", "12d", 0.0019, 0.331, 0.7635]], "relaxed_in": "r²SCAN", "starting_structure": "a guess, made by putting other elements into another crystal's structure, and relaxing or resizing it with learned potentials"}, "ground_state": {"method": "r²SCAN", "program": "our DFT code", "energy_above_hull_meV_per_atom": 0, "magnetic_order": "none"}, "notes_on_the_results": {"notes": ["The perfect crystal gains by a distortion that a defect or a carrier set off in another calculation, so it is probably unstable at 0 K, and these numbers are for the undistorted form.", "Charges from +2 to 0 were calculated, in a supercell of 186 atoms whose images lie 13.0 Å apart. There, at one mean-value k-point, away from Γ, VASP relaxed seven defect structures with PBEsol, and then, with r²SCAN, the best at each charge that the defect held. A relaxation stops, often at its first step in the second functional, once it is predicted to gain under 4 meV more in the first or 8 meV in the second, and that gain is counted. One that runs out of steps may have up to 50 meV left. The size correction (after Kumagai and Oba) uses a static permittivity of 11 to 32 by axis. Of two sites it is on the one that is lowest at a charge of +2, by 0.34 eV in PBEsol. Its other charges were started only there, and on another site its levels may differ.", "VASP then ran HSE06 on three of the defect's structures and on the perfect cell, with the atoms held. Those are the states that were stable in r²SCAN or might become so, and the hybrid hasn't tested any other charge. The valence-band top is the perfect cell's highest level, moved by r²SCAN's step from its k-point to the true top, and the gap of 6.8 eV is HSE06's by our DFT code.", "As the Fermi level rises through the gap, the defect's charge goes from +2 to 0. (+2/0) lies 5.83 eV above the valence-band top and 0.95 eV below the conduction-band bottom. It takes more than one electron at once (negative U), and there the charge +1 lies 0.21 eV higher. No negative state was found to be stable in the gap.", "Counting from the valence-band top, the study from r²SCAN's energies, in the same gap, has (+2/0) at 5.59 eV.", "At a charge of +2, its 3 nearest Zr (at first 2.11 Å away) move about 0.25 Å outwards, and its 3 nearest F (at first 2.42 Å away) move about 0.75 Å inwards. At a charge of 0, its 3 nearest Zr (at first 2.11 Å away) move by under 0.05 Å on average, and its 3 nearest F (at first 2.42 Å away) move about 0.15 Å inwards.", "No run was made at a negative charge, since the search stops where PBEsol shows no level of the defect's own for more electrons, so such a state isn't ruled out.", "The study in r²SCAN has these doubts, which the hybrid hasn't tested. With the Fermi level at the conduction-band bottom, F on O's site and a distant vacancy of F together cost 1.2 eV less, so there this vacancy may turn into such a pair.", "HSE06 often makes so wide a gap too narrow, by a few tenths of an eV or, in the widest, by over 2 eV, so levels may lie further from one edge or both than is given, and one just inside the true gap may be missed."]}, "run_times": {"this_property": ["Our DFT code, r²SCAN single point (62 atoms, 18 k-points): 38 s on 4 vCPUs (AMD EPYC).", "Our DFT code, HSE06 single point with band energies (62 atoms, 18 k-points, bands at 1 k-point): 3.6 min on 32 vCPUs (AMD EPYC).", "Our DFT code, r²SCAN single point with band energies (62 atoms, 32 k-points, bands at 4 k-points): 21 s on 16 vCPUs (AMD EPYC).", "Our DFT code, r²SCAN DFPT Γ-point phonons, permittivity and Born charges with their ground state (62 atoms, 18 k-points, further k-points of its own for the field's response): 4.3 min on 16 vCPUs (AMD EPYC).", "pydefect, finite-size charge corrections, 9 runs: 2 to 4 s each on 4 vCPUs, summing to 24 s.", "Its runs, timed or not, include those on the perfect crystal, and the semilocal search for the defect's structures."]}}